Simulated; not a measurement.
{"formula": "Ca3RhSn", "space_group": "Fmmm", "property": "relaxed structure and formation energy", "method": {"name": "r²SCAN", "program": "dft", "known_error": "On alloys and other crystals with few anions or none in our tests, it missed measured formation enthalpies by 0.05 eV per atom and volumes by 1.5% on average. Its competing phases and elements may have used any of our builds. Put on one zero, their energies agreed within 0.13 meV per atom in nine of ten, but about one magnetic run in fifty ended in another state."}, "notes": ["A learned potential took the relaxation's first steps, and DFT finished it. No distortion of lower symmetry was looked for, except any that an order of spins or orbitals brings, so the crystal may be unstable against one.", "The values with spin–orbit coupling rest on a further run, with no atom moved. All the others leave it out.", "The hull is built from a list of measured and predicted phases of these elements, in the same method. Most of those were relaxed by a learned potential and then loosely by DFT, which in a few left the potential's cell as it was.", "In our tests the cohesive energies of 22 transition metals missed by 0.4 eV per atom on average, and a compound carries its elements' errors in proportion.", "The states at the Fermi level are averaged over about 0.1 eV.", "A label such as Ca1 counts that element's sites, in the structure's order.", "The formation energy is relative to fcc Ca, fcc Rh and grey Sn.", "Our list of phases has no other structure of this formula, so none was compared.", "r²SCAN puts grey tin, the reference for Sn, about 0.1 eV per atom too far below white tin, the metal (against the real difference in Mehl et al., arXiv:2010.07168). So a metal's formation energy can be about 0.1 eV too high for each Sn atom, as our fit to measured intermetallics also finds, with a wide scatter. That changes its energy above the hull only where elemental Sn is a competing phase."], "structure": {"cell": {"a": 6.716, "b": 9.718, "c": 16.228}, "sites": [["Ca", "8i", 0, 0, 0.1996], ["Ca", "16m", 0, 0.1966, 0.392], ["Rh", "8f", 0.25, 0.25, 0.25], ["Sn", "8g", 0.2085, 0, 0]], "relaxed_in": "r²SCAN", "before_relaxation": {"source": "a calculated one from the Alexandria database", "space_group": "Fmmm", "cell": {"a": 6.738, "b": 9.763, "c": 16.378}, "sites": [["Ca", "8i", 0, 0, 0.1994], ["Ca", "16m", 0, 0.1945, 0.3913], ["Rh", "8f", 0.25, 0.25, 0.25], ["Sn", "8g", 0.2098, 0, 0]]}}, "values": {"formation_energy_eV_per_atom": -0.523, "energy_above_hull_meV_per_atom": 97, "cohesive_energy_eV_per_atom": 3.51, "band_gap_eV": 0.0, "states_at_fermi_level_per_eV_per_atom": 0.33, "unenhanced_sommerfeld_coefficient_mJ_per_K2_per_mol_of_atoms": 0.78, "density_g_per_cm3": 4.29, "volume_Å3_per_atom": 26.48, "magnetic_order": "none", "formation_energy_with_spin_orbit_eV_per_atom": -0.521, "band_gap_with_spin_orbit_eV": 0.0, "states_at_fermi_level_with_spin_orbit_per_eV_per_atom": 0.34, "dimensions_of_bonding": 3, "is_polar": false, "nearest_neighbours_Å": {"Sn–Sn": 2.8, "Ca–Rh": 2.9}, "neighbours": {"Ca1": "4 Rh at 3.06 Å, 6 Ca (2 at 3.30, 2 at 3.66 and 2 at 3.74 Å) and 2 Sn at 3.53 Å", "Ca2": "2 Rh at 2.90 Å (71° apart), 4 Sn (2 at 3.25 and 2 at 3.70 Å) and 5 Ca at 3.30 to 3.66 Å", "Rh": "8 Ca (4 at 2.90 and 4 at 3.06 Å) and 2 Rh at 3.36 Å", "Sn": "1 Sn at 2.80 Å and 10 Ca (4 at 3.25, 2 at 3.53 and 4 at 3.70 Å)"}, "lowest_mixture_of_other_formulas": [{"formula": "Ca2Sn", "space_group": "Pnma", "share_of_atoms": 0.45, "formation_energy_eV_per_atom": -0.766, "structure_is_from": "the Materials Project"}, {"formula": "Ca5Rh2Sn", "space_group": "I4/mcm", "share_of_atoms": 0.4, "formation_energy_eV_per_atom": -0.518, "structure_is_by_analogy": true}, {"formula": "CaRh2", "space_group": "P6_3/mmc", "share_of_atoms": 0.15, "formation_energy_eV_per_atom": -0.448, "structure_is_by_analogy": true}], "energy_above_that_mixture_meV_per_atom": 97}, "notes_on_the_results": {"notes": ["No moments survive from a start with parallel spins."]}, "run_times": {"relaxation_and_ground_state": ["The learned potential PET-MAD, first guess at the structure, which DFT may not use (10 atoms): 10 s on 4 vCPUs (AMD EPYC).", "r²SCAN single point, 4 runs (10 atoms): from 12 s (135 k-points, light settings) to 47 s (300 k-points) on 4 vCPUs (Intel Xeon), summing to 1.9 min.", "r²SCAN relaxation (10 atoms, 189 k-points, 5 steps): 14 s on 16 vCPUs (Intel Xeon).", "r²SCAN single point with band energies (10 atoms, 189 k-points, bands at 147 k-points): 23 s on 16 vCPUs (Intel Xeon).", "r²SCAN single point with density of states (10 atoms, 75 k-points, 600-point k-mesh for the density of states): 25 s on 16 vCPUs (Intel Xeon).", "r²SCAN+SOC single point with density of states (10 atoms, 75 k-points, 600-point k-mesh for the density of states): 31 s on 16 vCPUs (Intel Xeon).", "Together these used 33 vCPU-minutes."]}}